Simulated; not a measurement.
{"formula": "Tl5Se2Br", "space_group": "I4/mcm", "property": "effective masses", "method": {"name": "r²SCAN+rVV10 without spin–orbit coupling or phonons, as the bare bands' conductivity masses, averaged over each edge's carriers at 300 K", "program": "The DFT code and BoltzTraP2 26.3.1", "known_error": "In our tests against HSE06 with spin–orbit coupling, r²SCAN's mean masses were 8% off for the electrons of 12 semiconductors and 13% off for the holes of nine, which were mostly too light."}, "notes": ["A carrier's mass is the harmonic mean over directions.", "The distance to the next band is the least at one k-point, among the states within 0.1 eV of the edge.", "Spin–orbit coupling on its heavy atoms can change the masses markedly.", "The remaining notes are on the crystal's structure and ground state.", "The ground state's two gaps alone don't show whether spin–orbit coupling has inverted the bands.", "With spin–orbit coupling a gap in r²SCAN+rVV10 is usually too narrow, unless the bands are inverted, so it needn't be nearer the real one than the gap without."], "caution": "Some of these results are doubtful; see the notes after them.", "structure": {"cell": {"a": 8.618, "c": 12.935}, "sites": [["Tl", "4c", 0, 0, 0], ["Tl", "16l", 0.1472, 0.6472, 0.1461], ["Se", "8h", 0.3421, 0.8421, 0], ["Br", "4a", 0, 0, 0.25]], "relaxed_in": "r²SCAN+rVV10", "starting_structure": "a calculated one from the Materials Project"}, "values": {"electron_mass_mₑ": 0.24, "electron_masses_by_direction_mₑ": {"in the ab plane": 0.28, "along c": 0.18}, "electron_density_of_states_mass_mₑ": 0.24, "effective_density_of_conduction_states_at_300_K_per_cm3": 2.9e+18, "conduction_bottom_at": "Γ", "distance_to_the_next_conduction_band_eV": 0.41, "hole_mass_mₑ": 0.26, "hole_masses_by_direction_mₑ": {"in the ab plane": 0.38, "along c": 0.16}, "hole_density_of_states_mass_mₑ": 0.27, "effective_density_of_valence_states_at_300_K_per_cm3": 3.6e+18, "valence_top_at": "Γ", "distance_to_the_next_valence_band_eV": 0.15}, "ground_state": {"method": "r²SCAN+rVV10", "program": "dft", "energy_above_hull_meV_per_atom": 0, "magnetic_order": "none"}, "notes_on_the_results": {"notes": ["Spin–orbit coupling may invert these bands, which would make these masses false.", "The remaining notes are on the crystal's structure and ground state.", "In r²SCAN+rVV10, a gap as narrow as this crystal's is often half the real one, or less."]}, "run_times": {"this_property": ["r²SCAN+rVV10 single point with band energies, 6 runs (16 atoms, 75 k-points): from 12 s (bands at 18 k-points) to 36 s (bands at 320 k-points) on 16 vCPUs (AMD EPYC), summing to 2.0 min.", "BoltzTraP2, band interpolation and Boltzmann transport (16 atoms, 4 bands, 226 irreducible k-points): 5 s on 4 vCPUs (AMD EPYC).", "Together these used 33 vCPU-minutes."]}}